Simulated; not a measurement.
{"formula": "Mn3As2", "space_group": "C2/m", "property": "surface energy and work function", "of": {"face": "(1 0 1)", "termination": "As, with As at 0.15 Å and 2 Mn at 0.30 Å beneath it as cut"}, "method": {"name": "r²SCAN on a slab", "program": "dft", "known_error": "In our r²SCAN tests on four faces of Fe and Ni, work functions were 0.25 to 1.0 eV too low, and Fe's mean surface energy matched measurement; other magnets' are untested."}, "notes": ["The slab was started in the crystal's magnetic order, and no other was tried at the face.", "The surface stress is rough: in our test on one face of a metal, it went from 0.8 to 1.9 N/m with the mesh and the thickness.", "The moments are sizes, for each element's outermost atoms, however deep those lie. Each is within a sphere whose radius is about 0.4 of its atom's shortest bond, so a change in that bond at the face changes the value by that alone.", "The cut breaks 20.7 Mn–As (2.50 to 2.70 Å) and 10.4 Mn–Mn (2.99 to 3.12 Å) bonds per nm², for the two new faces together.", "The slab is bare and stoichiometric. A learned potential (PET-OMat) chose its cut and starting positions, from which r²SCAN relaxed it. A reconstruction may have been missed, and no other thickness was tried.", "The remaining notes are on the crystal's structure and ground state.", "A non-collinear magnetic order, of which none was calculated, may be lower.", "r²SCAN can give a metal moments that are too large, or that the real one lacks, and can choose the wrong order.", "r²SCAN's large moments on Mn made several metals' volumes over 5% too large in our tests."], "caution": "The crystal's structure or ground state is in some doubt; see the notes after the results.", "values": {"surface_energy_J_per_m2": 1.04, "work_function_eV": 4.5, "tensile_surface_stress_averaged_over_directions_N_per_m": 1.5, "outer_atoms_move_out_from_slab_middle_A": {"As": -0.09}, "moment_within_spheres_of_topmost_atoms_μB": {"Mn": 4.1}, "their_moment_within_spheres_in_the_crystal_μB": {"Mn": 3.88}}, "structure": {"cell": {"a": 13.318, "b": 3.73, "c": 9.263, "beta": 132.11}, "sites": [["Mn", "2a", 0, 0, 0], ["Mn", "2d", 0, 0.5, 0.5], ["Mn", "4i", 0.1206, 0, 0.4211], ["Mn", "4i", 0.2003, 0, 0.8282], ["As", "4i", 0.2521, 0, 0.316], ["As", "4i", 0.4419, 0, 0.1606]], "relaxed_in": "r²SCAN", "starting_structure": "a calculated one from the Materials Project", "slab": {"atoms": 60, "thickness_A": 13.3, "surface_cell": {"a": 3.73, "b": 20.7, "gamma": 90.0}}}, "ground_state": {"method": "r²SCAN", "program": "dft", "energy_above_hull_meV_per_atom": 31, "magnetic_order": "antiferromagnetic", "kind_of_order_is_decided_in_this_method": false}, "notes_on_the_results": {"notes": ["Another cut of this face gives 1.05 J/m².", "The remaining notes are on the crystal's structure and ground state.", "The crystal lies 31 meV per atom above another structure of this formula, one from our own calculations in space group Ibam.", "The magnetic order is undecided, since the lowest states are too close to rank with confidence."]}, "run_times": {"this_property": ["The learned potential PET-OMat, first guess at the structure, which DFT may not use (20 atoms): 8 s on 4 vCPUs (AMD EPYC).", "The learned potential PET-OMat, screening and relaxations of candidate slabs, 3 runs (at most 96 atoms): from 49 s (1 face) to 4.2 min (15 faces) on 16 vCPUs (AMD EPYC), summing to 6.5 min.", "r²SCAN relaxation in a fixed cell (40 atoms, 30 k-points, spin-polarised, cell with vacuum, 5 steps): 7 s on one H100 GPU.", "r²SCAN relaxation in a fixed cell, 4 runs (spin-polarised, cell with vacuum): from 2.9 min (80 atoms, 15 k-points, 5 steps) to 14 min (60 atoms, 20 k-points, 6 steps) on 16 vCPUs, summing to 35 min.", "r²SCAN single point, 8 runs (spin-polarised): from 34 s (20 atoms, 648 k-points) to 13 min (60 atoms, 45 k-points, cell with vacuum) on 16 vCPUs, summing to 28 min.", "r²SCAN single point (80 atoms, 32 k-points, spin-polarised, cell with vacuum): 12 s on one H100 GPU.", "Together these used 19 vCPU-hours and 19 s of an H100.", "These runs were for 5 cuts of its faces together."]}}